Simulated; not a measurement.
{"formula": "Sb2Se3", "space_group": "Pnma", "property": "the electronic and static permittivities, Born charges and optical vibrations at Γ", "method": {"name": "the dielectric response, starting from the crystal as relaxed in PBE", "program": "our DFT code", "run_in": "PBE", "as_run": ["Our DFT code calculated the response to a field and the vibrations at Γ by perturbation theory in PBE, for the relaxed crystal."], "by_quantity": ["birefringence: PBE, of the electrons alone, at long wavelengths; in size", "refractive index: PBE, of the electrons alone, at long wavelengths"], "in_general": "Perturbation theory gives the electronic permittivity and, except in most magnets, the Born charges. Where it can't take the ground state's functional, another stands in. Harmonic vibrations give the ions' part. Against measurements, r²SCAN's electronic permittivity was typically 5% off (HSE06's 2%), at worst 31% high or 66% low, and the top frequency 3%. Across 120 crystals, r²SCAN's static permittivity was typically 4% off below 20, and 21% above. Our DFT code gives the electrons' response and force constants. A repeat uses VASP. Our own scripts take slopes where runs give only forces or Berry phases, impose symmetry and sum rules, find the modes, and apply Gonze and Lee's formulas.", "caveats": ["In our tests r²SCAN's ε∞ was 7% above measurement in GaAs, but 29% in Cu₂O, whose band edge has d states."]}, "notes": ["Our DFT code calculated the response to a field and the vibrations at Γ by perturbation theory in PBE, for the relaxed crystal."], "caution": "Some of these results are doubtful; see the notes after them.", "values": {"electronic_permittivity": 15.47, "static_permittivity": 64.7, "refractive_index": 3.934, "birefringence": 1.275, "lowest_optical_vibration_at_Γ_in_cm⁻¹": -6, "highest_vibration_at_Γ_without_the_longitudinal_shift_in_cm⁻¹": 220, "highest_vibration_at_Γ_with_the_longitudinal_shift_in_cm⁻¹": 221}, "structure": {"cell": {"a": 12.853, "b": 4.031, "c": 11.551}, "sites": [["Sb", "4c", 0.0362, 0.25, 0.1679], ["Sb", "4c", 0.363, 0.25, 0.9631], ["Se", "4c", 0.0473, 0.25, 0.6327], ["Se", "4c", 0.2039, 0.25, 0.3092], ["Se", "4c", 0.3726, 0.25, 0.5476]], "relaxed_in": "PBE", "starting_structure": "a measured one from the Crystallography Open Database"}, "notes_on_the_results": {"notes": ["Electronic permittivity ε∞, with the ions held: 9.43 along a, 18.88 along b and 18.11 along c, with a mean of 15.47. Well below the gap and above the vibrations, the mean gives a refractive index of 3.934, and the birefringence is 1.275. In PBE, whose gaps are usually too narrow, the least direct gap is only 0.80 eV, so the index and the figures that follow from it may be too large. In our tests r²SCAN's ε∞ was 7% above measurement in GaAs, but 29% in Cu₂O, whose band edge has d states.", "Born charges in e, as means over directions: Sb1 +4.53 (principal values +1.21, +5.48 and +6.90), Sb2 +4.28 (principal values +2.05, +4.00 and +6.78), Se1 −2.94 (principal values −4.01, −3.76 and −1.03), Se2 −2.71 (principal values −3.83, −3.43 and −0.89), Se3 −3.16 (principal values −4.68, −3.68 and −1.13).", "Static permittivity, with the ions free and the cell held: 12.6 along a, 83.6 along b and 97.9 along c, with a mean of 64.7. Of the 49.3 that the ions add to the mean, 15.9 comes from the vibration at 81 cm⁻¹ (kinetic energy 60% Se and 40% Sb), 13.7 from that at 62 cm⁻¹ (56% Sb and 44% Se) and 8.78 from that at 22 cm⁻¹ (54% Sb and 46% Se). No mean frequency of the polar vibrations is given, since the lowest vibration came out imaginary.", "Optical vibrations at Γ, without the longitudinal shift, run from 6i to 220 cm⁻¹, and number 57. The lowest one's kinetic energy is 53% Sb and 47% Se, and the highest one's 57% Se and 43% Sb. With the field that a long polar wave brings, the highest frequency in any direction is 221 cm⁻¹.", "The lowest frequency is too near zero to tell whether the crystal would distort, since for such a vibration a real one under 20 cm⁻¹ can't be told from an imaginary one.", "By site, the lowest vibration's kinetic energy is 30% Sb2, 23% Sb1, 16% Se1, 15% Se2 and 15% Se3."], "on_the_method": {"caveats": ["In PBE, whose gaps are usually too narrow, the least direct gap is only 0.80 eV, so the index and the figures that follow from it may be too large.", "No mean frequency of the polar vibrations is given, since the lowest vibration came out imaginary.", "The lowest frequency is too near zero to tell whether the crystal would distort, since for such a vibration a real one under 20 cm⁻¹ can't be told from an imaginary one."]}}, "run_times": {"this_calculation": ["Our DFT code, PBE DFPT Γ-point phonons, permittivity and Born charges with their ground state (20 atoms, 40 k-points, 960-point k-mesh for the field's response in a reduced basis): 27 min on 16 vCPUs (Intel Xeon)."]}}